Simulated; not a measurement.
{"material": "amorphous Hf₅₆La₂₃Al₂₁ oxide", "nominal_atomic_percent": {"Al": 7.55, "Hf": 20.14, "La": 8.27, "O": 64.03}, "how_its_cells_were_made": "The learned potential PET-MAD-S 1.6 cooled 6 melts of about 100 atoms (starting temperature 4300 to 4500 K) at 95 to 99 K/ps, with its pressure corrected to DFT's, to 45% of their starting temperature, and then to 300 K in a few ps. VASP, in r²SCAN+rVV10 without spin, then relaxed each glass's atoms and volume at 0 K. Springs kept the hot anions from pairing. So fast a quench leaves more disorder than a real glass has, and the composition may really crystallise or unmix.", "cell": "Number 4 of 6. One cell's values scatter about the glass's.", "atoms_in_the_cell": {"Al": 8, "Hf": 21, "La": 8, "O": 66}, "structure": {"method": "A learned potential's quench, last relaxed in r²SCAN+rVV10 by our DFT code.", "cubic_cell_side_angstrom": 11.005, "positions_angstrom": {"Al": [[0.88, 3.1, 7.29], [10.24, 5.24, 3.57], [6.56, 3.53, 10.86], [0.08, 0.91, 4.89], [7.81, 7.32, 3.23], [0.48, 5.11, 0.0], [10.25, 8.31, 4.04], [8.76, 5.13, 1.08]], "Hf": [[3.42, 8.02, 6.28], [1.25, 8.39, 9.47], [2.95, 5.53, 8.9], [2.22, 9.78, 3.81], [5.38, 9.61, 3.24], [5.76, 6.61, 0.8], [5.9, 1.55, 2.38], [7.16, 8.11, 6.54], [2.14, 0.14, 7.07], [3.33, 10.65, 0.78], [2.27, 4.75, 5.27], [5.54, 10.84, 6.8], [3.48, 4.08, 1.63], [10.68, 9.37, 6.81], [1.92, 2.09, 10.4], [9.29, 2.57, 3.23], [6.35, 5.51, 8.44], [4.68, 8.43, 9.13], [9.69, 2.25, 10.76], [8.21, 10.66, 4.77], [3.32, 2.11, 4.44]], "La": [[8.16, 2.23, 7.31], [9.64, 5.58, 6.55], [6.35, 4.47, 4.58], [4.37, 2.7, 8.07], [10.44, 10.48, 1.55], [8.86, 7.79, 10.06], [6.87, 10.9, 10.33], [2.05, 7.33, 1.51]], "O": [[5.25, 10.72, 1.3], [5.31, 7.42, 7.18], [6.88, 0.95, 5.79], [4.36, 0.58, 3.53], [7.34, 6.81, 4.93], [0.24, 3.54, 10.3], [1.68, 9.16, 5.96], [3.04, 3.85, 10.01], [8.66, 1.36, 9.4], [1.43, 6.32, 10.08], [3.1, 8.95, 10.52], [1.87, 1.94, 8.23], [0.86, 8.39, 3.27], [6.0, 1.06, 8.27], [0.14, 0.46, 6.65], [6.37, 9.44, 8.18], [1.76, 4.7, 7.39], [10.45, 10.16, 4.58], [7.0, 10.99, 3.15], [4.63, 6.48, 9.81], [1.62, 5.01, 1.33], [11.0, 1.56, 3.25], [5.95, 8.47, 10.67], [7.24, 4.47, 6.79], [2.96, 2.12, 1.13], [8.29, 3.74, 0.15], [10.23, 7.73, 5.71], [3.27, 6.44, 5.17], [6.25, 1.92, 0.45], [9.95, 4.23, 2.14], [7.17, 6.01, 10.33], [3.98, 9.22, 4.77], [9.07, 4.31, 4.55], [9.97, 6.01, 0.18], [1.77, 10.69, 2.02], [2.51, 3.82, 3.5], [7.26, 2.73, 3.3], [9.26, 1.44, 5.03], [4.02, 6.17, 1.78], [3.28, 0.64, 10.01], [8.7, 9.77, 0.06], [4.75, 3.1, 3.03], [6.4, 3.63, 9.13], [6.25, 7.97, 2.49], [1.47, 2.75, 5.66], [3.92, 1.04, 6.36], [0.34, 8.65, 0.18], [0.3, 1.0, 10.91], [9.03, 1.47, 1.47], [0.49, 5.43, 4.74], [3.83, 9.78, 7.59], [4.17, 3.54, 5.6], [8.62, 9.68, 6.62], [1.93, 0.48, 4.83], [6.38, 9.51, 5.23], [4.52, 4.97, 7.77], [10.2, 3.48, 7.45], [10.56, 7.97, 8.37], [5.39, 4.48, 0.71], [1.11, 10.02, 8.39], [8.61, 8.94, 3.55], [7.95, 6.83, 7.88], [9.64, 6.81, 3.16], [3.58, 9.05, 2.33], [2.76, 7.5, 8.19], [7.48, 5.92, 2.02]]}}, "density": {"method": "The volume that VASP's r²SCAN+rVV10 gave after the learned potential's quench.", "known_error": "It was 4% from the measured density (root mean square) in 45 oxide glasses and dense films.", "g_per_cm3": 7.64}, "thermal_conductivity": {"method": "Calculated by the harmonic theory of Allen and Feldman, in r²SCAN+rVV10 without spin, by our plane-wave PAW DFT code. That relaxed the cell's atoms again at its volume, to 0.003 eV/Å, and found its force constants by perturbation theory, at 500 eV and Γ. They were interpolated to 4×4×4 wavevectors, with the long-ranged forces of the Born charges. A mode's diffusivity sums its couplings to the others by the heat flux, and we gave that sum's delta function a Gaussian's standard deviation of 1.1 meV, which is four spacings of the lower half of the modes. The modes have Bose–Einstein statistics, and the structure is frozen at every temperature. Anharmonicity, the long free paths of sound waves, any electrons' heat and a film's interfaces are left out.", "known_error": "It usually reads low, and it failed its check on films. For about 55 bulk oxide glasses at room temperature, it gave a median 0.8 of the measured value, and 0.65 to 1.1 for eight in ten. About a quarter of those were measured as diffusivities, which we multiplied by our own heat capacities. For 19 oxide and nitride films the median was 0.8 too, but that range was 0.5 to 1.6, and it predicted the changes between one laboratory's films no better than assuming none. In–Zn and In–Ga–Zn oxides read 0.45 to 0.75, and no oxide of Hf or Zr could be checked. Other temperatures are nearly unchecked, and the cold values can be much lower still, as Si₃N₄'s was at 100 K.", "at_300_k_w_per_m_k": 0.784, "along_x_y_and_z_at_300_k_w_per_m_k": [0.816, 0.822, 0.714], "by_temperature_w_per_m_k": {"100 K": 0.377, "150 K": 0.524, "200 K": 0.639, "250 K": 0.723, "300 K": 0.784, "400 K": 0.861, "500 K": 0.903, "600 K": 0.929}}, "dielectric_response": {"method": "Perturbation theory in r²SCAN+rVV10 by our DFT code, on a shifted 2×2×2 mesh, with the ions' part from the harmonic modes at Γ. One soft mode can dominate that part in a cell.", "known_error": "These weren't themselves checked against measurements. In 356 oxide cells both constants were a median 2% above those of a method in VASP, whose static constant erred by about 25% against measured oxides. That one was 1.6 to 1.8 times too high for five of nine films with much La or Zr, and only 0.4 to 0.6 of the four highest measured constants, those of Nb₂O₅, SrTa₂O₆, LaLuO₃ and a bismuth borate.", "electronic_dielectric_constant": 4.02, "static_dielectric_constant": 18.9, "mean_born_charges_e": {"Al": 2.92, "Hf": 4.78, "La": 4.19, "O": -2.38}}, "run_times": ["r²SCAN+rVV10 relaxation, perturbation theory with a field and Allen–Feldman sums in our DFT code (103 atoms): 859 s on 16 vCPUs (AMD EPYC)."]}